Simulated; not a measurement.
{"formula": "Sr4Sb2N", "space_group": "I4/mmm", "property": "electric field gradients and quadrupole couplings", "method": {"name": "r²SCAN+rVV10", "program": "dft", "known_error": "In our tests on 74 crystals, none a known magnet or with a U, 83 quadrupole couplings lay typically 10% from the measured ones, but small ones can be far off, and in four salts with nearly degenerate d orbitals Fe's Mössbauer splittings were mostly 1.6 to 3 times too large."}, "notes": ["The gradients are for atoms at rest. Vzz is the tensor's principal value of largest size. A coupling is the size of eQVzz/h, for the isotope's tabulated quadrupole moment Q (Stone, IAEA, INDC(NDS)-0833, 2021). A site's number counts its element's sites in the structure's order.", "Spin–orbit coupling is left out, which can move the gradients at and beside Sb. In our tests it moved some heavy elements' by next to nothing, and Bi's in Bi₂Se₃ by over half.", "The gradients are those of the magnetic state, whose order, uneven filling of the orbitals or slight distortion can give a site a gradient or an asymmetry that the structure's symmetry forbids. Where it makes a site's atoms differ, the largest is given. An NQR line leaves out the hyperfine field of that order, which would split it."], "caution": "Some of these results are doubtful; see the notes after them.", "values": {"sites": {"Sr1": {"Vzz_1e21_V_per_m2": -13.2, "asymmetry": 0.04, "isotope": "87Sr", "quadrupole_coupling_size_MHz": 97.2, "highest_NQR_line_MHz": 16.2}, "Sr2": {"Vzz_1e21_V_per_m2": -5.67, "asymmetry": 0.0, "isotope": "87Sr", "quadrupole_coupling_size_MHz": 41.8, "highest_NQR_line_MHz": 6.97}, "Sb": {"Vzz_1e21_V_per_m2": -1.68, "asymmetry": 0.0, "Vzz_axis": "along c (towards a neighbouring Sr)", "isotope": "121Sb", "quadrupole_coupling_size_MHz": 22.1, "highest_NQR_line_MHz": 6.63}, "N": {"Vzz_1e21_V_per_m2": 0.33, "asymmetry": 0.0, "isotope": "14N", "quadrupole_coupling_size_MHz": 0.162, "highest_NQR_line_MHz": 0.121}}}, "structure": {"cell": {"a": 5.039, "c": 17.026}, "sites": [["Sr", "4c", 0, 0.5, 0], ["Sr", "4e", 0, 0, 0.1642], ["Sb", "4e", 0, 0, 0.3616], ["N", "2a", 0, 0, 0]], "relaxed_in": "r²SCAN+rVV10", "starting_structure": "a calculated one from the Alexandria database"}, "ground_state": {"method": "r²SCAN+rVV10", "program": "dft", "energy_above_hull_meV_per_atom": 60, "magnetic_order": "ferromagnetic", "kind_of_order_is_decided_in_this_method": false}, "notes_on_the_results": {"notes": ["By Löwdin's projections, Sb's p orbital along the axis of Vzz holds 1.32 electrons, and the two across it 1.31 each on average. These counts move charge from anions to cations, so they compare only between sites with like neighbours, and to about 0.03 electron. In our tests an imbalance of under 0.2 electron followed the gradient poorly.", "At Sr1, Sr2 and N, a coarser mesh of k-points may change the gradient by up to a quarter, or by 0.04 × 10²¹ V/m² where it is small.", "The remaining notes are on the crystal's structure and ground state.", "The magnetic order is undecided, since the lowest states are too close to rank with confidence. DFT often gives a metal weak moments that the real one lacks, so this one's may not be real."]}, "run_times": {"this_property": ["r²SCAN+rVV10 single point with electric field gradients, 2 runs (7 atoms, spin-polarised): 29 s (972 k-points) and 56 s (1,944 k-points) on 16 vCPUs.", "r²SCAN+rVV10 single point (7 atoms, 392 k-points, spin-polarised): 21 s on 16 vCPUs (AMD EPYC).", "Together these used 28 vCPU-minutes."]}}